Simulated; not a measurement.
{"material": "amorphous SiO₂/largely crystalline HfO₂ with an oxide layer of Zr, at 3.6×10¹⁴ cations/cm²", "family": "thinner and thicker dipole layers between amorphous silica and largely crystalline hafnia", "design": {"dopant": "Zr", "codopant": null, "share": 50, "cations": 4}, "added_cations_1e14_per_cm2": {"Zr": 3.63}, "method": "Learned potentials made this structure. NEP89 quenched the two films, and PET-MAD relaxed them, and then, with every mass set to 25 u, melted the middle of the stack at 5000 K, held it at 3200 K for 4.5 ps, cooled it to 1400 K in 9 ps and then to 100 K, and relaxed it. r²SCAN at 500 eV (PAW, Γ point, dipole correction) then relaxed it for up to 12 steps, towards 0.12 eV/Å. Atoms tagged 0 stayed where the potentials put them, and those tagged 2 moved as one body. The undoped stacks' and crystalline oxides' values were calculated beforehand in the DFT code, with the same PAW files. A threshold shift is the vacuum step of a blank, which is the same stack with a layer of HfO₂, less this stack's. The blank's layer has as many cations as this one. What HSE06 adds to the blank is taken from a blank with eight. No cell was tested for whether bonds still join the silica to the hafnia.", "check_against_measurements": "At this dose the method failed its check. With La, Al and Y, mean shifts from the blank were 0.165 V off, where predicting no shift gives 0.166, though the three came out in the measured order. From the stack with no layer, which wasn't the check's zero, they were 0.05 V off. The measured values were interpolated or scaled from other doses, and the other elements and quantities are unchecked at this one. No measured shift was compared for Zr.", "limits": "There is no silicon channel, gate metal or fixed charge, and the layer was put at the interface by hand. The potentials have no explicit long-range electrostatics. PET-MAD's energies favour large dipoles more than r²SCAN's do, so it probably exaggerates differences between layers. The slab's free faces can set its gap. The melt's height is fixed by an assumed volume for each oxide, which the added thickness mostly repeats.", "note": "This is one small glass. Its step scatters from glass to glass by 0.6 to 1.2 V, depending on the layer, so only the mean of many is a prediction. A state's shares are as the DFT code divides it among the atoms, and another division would give other shares.", "zero_of_the_shifts": "The blank only adds HfO₂ to HfO₂, which should shift nothing, yet its vacuum step lies 0.21 ± 0.05 V from that of the stack with no layer, for an unknown cause. So the zero of these shifts is unsure by about that much, and those from the blank were mostly more negative than the measured ones. This layer's mean shift is negative from the blank and positive from the stack with no layer, so the calculation doesn't show which way it moves a threshold.", "threshold_shift_of_all_cells_V": {"mean": -0.005, "standard_error": 0.066, "cells": 126, "mean_from_the_stack_with_no_layer": 0.207}, "r2SCAN": {"vacuum_step_hafnia_less_silica_eV": -1.98, "slab_gap_eV": 4.358, "highest_filled_state_shares": {"O": 0.94, "Si": 0.0, "Hf": 0.04, "Zr": 0.01}, "lowest_empty_state_shares": {"O": 0.39, "Si": 0.0, "Hf": 0.49, "Zr": 0.12}, "threshold_shift_V": 0.604, "largest_force_left_eV_per_angstrom": 0.069, "dopants": {"Zr": {"effective_coordination_number": 5.98, "oxygen_bond_angstrom": 2.105, "share_of_its_oxygens_on_Si": 0.29, "share_of_its_oxygens_on_Hf": 0.95}}, "Si_O_Si_bridges": 40, "oxygens_on_one_Si": 16, "O_O_bonds": 0}, "structure_from_the_learned_potentials": {"cell_angstrom": [10.5, 10.5, 28.0], "elements": "O O O O Si O O Si O O O Si O O Si O O Si O O O O O O O O O O Si O Si O Si O O Si O Si O O O O Si O Si O O Si O O Si Si Si O O Si O O O O O Si Si O Si Si O Si Si Si O O O O O O O O O O Hf Hf Hf Hf Hf O Hf O O Hf Hf O O O O O O O O Hf O O O Hf Hf O Hf O O Hf Hf O Hf O O Hf O O O O O O Hf O O Hf Hf Hf O O Hf Hf Hf O Hf O O O O O O O O O O O Zr O O Zr Zr O O O Zr O", "tags": "010000101011000010001100101101100111011101101010101010001111111000110110212121212221211122121222221122121221111222212111122112112111222211111221111111111111", "positions_angstrom": [[1.927, 1.31, 7.824], [5.868, 9.646, 14.814], [3.949, 4.829, 6.053], [0.362, 1.265, 5.703], [1.901, 1.433, 6.191], [4.692, 8.739, 5.569], [6.221, 6.671, 14.136], [2.369, 4.428, 6.183], [4.293, 8.193, 16.637], [0.579, 6.617, 7.627], [0.561, 9.686, 12.463], [8.043, 5.409, 11.063], [9.398, 4.539, 7.404], [5.057, 4.369, 8.254], [8.849, 8.543, 6.249], [2.846, 0.21, 5.677], [0.717, 5.553, 17.061], [0.757, 1.27, 8.941], [10.086, 7.746, 5.528], [2.122, 8.178, 6.048], [3.603, 6.811, 14.251], [5.689, 5.306, 18.395], [7.41, 8.107, 5.616], [7.438, 3.297, 8.629], [5.468, 2.671, 10.213], [5.612, 6.641, 6.863], [4.775, 8.22, 9.989], [4.406, 6.624, 11.888], [5.364, 5.053, 6.823], [8.97, 4.067, 10.898], [4.818, 6.164, 13.382], [6.166, 9.104, 7.687], [8.04, 3.655, 7.152], [2.424, 3.952, 15.035], [0.408, 5.096, 9.747], [8.89, 8.113, 9.463], [9.86, 1.13, 8.136], [9.899, 0.136, 13.112], [4.869, 4.551, 13.456], [0.546, 2.538, 9.935], [2.357, 2.89, 5.63], [7.892, 9.335, 9.934], [5.728, 4.013, 17.388], [6.804, 4.389, 6.342], [0.071, 3.851, 10.76], [1.598, 4.3, 7.639], [2.326, 8.342, 10.995], [5.981, 8.136, 6.379], [7.467, 8.752, 12.418], [1.528, 5.65, 5.428], [5.205, 1.17, 10.656], [9.491, 1.085, 6.549], [6.125, 3.867, 9.401], [8.904, 10.156, 6.097], [3.611, 9.394, 7.875], [0.962, 7.053, 6.11], [8.097, 5.72, 12.658], [1.156, 0.056, 9.953], [10.322, 8.387, 10.177], [8.937, 0.429, 11.822], [6.575, 4.987, 10.48], [7.68, 9.975, 11.403], [3.899, 8.092, 11.375], [8.875, 8.168, 7.823], [4.966, 9.235, 8.766], [0.256, 5.11, 8.142], [4.247, 9.088, 12.58], [0.981, 9.253, 10.901], [3.306, 9.262, 6.275], [3.25, 7.237, 15.726], [5.122, 0.235, 9.371], [8.444, 2.309, 6.329], [2.505, 6.573, 22.51], [0.932, 0.234, 16.909], [2.501, 1.323, 22.513], [1.914, 8.11, 15.857], [6.003, 9.013, 22.568], [8.128, 5.598, 16.605], [4.25, 1.363, 20.558], [3.5, 5.926, 16.683], [9.504, 5.202, 21.038], [4.253, 2.616, 22.142], [0.754, 7.865, 22.14], [7.274, 8.443, 14.361], [7.752, 7.866, 22.14], [6.136, 4.185, 15.83], [0.669, 6.906, 18.523], [9.484, 0.297, 18.929], [7.752, 1.366, 20.557], [0.754, 2.615, 22.141], [0.659, 1.517, 18.405], [2.504, 9.013, 22.572], [3.279, 1.501, 14.32], [0.755, 4.087, 20.752], [0.749, 1.364, 20.556], [2.504, 3.764, 22.57], [9.502, 6.57, 22.51], [7.75, 6.615, 20.555], [9.791, 4.499, 14.923], [7.786, 4.875, 14.475], [6.002, 6.572, 22.51], [9.504, 3.761, 22.563], [2.419, 8.043, 18.525], [2.506, 10.452, 21.043], [7.914, 6.971, 18.119], [6.003, 1.323, 22.513], [6.003, 5.202, 21.039], [5.968, 0.235, 18.895], [9.585, 7.995, 18.234], [9.572, 4.226, 17.178], [2.468, 9.629, 17.163], [7.753, 9.338, 20.752], [6.003, 10.452, 21.042], [9.504, 9.01, 22.563], [6.004, 3.764, 22.567], [7.936, 1.499, 18.392], [4.251, 6.613, 20.553], [7.88, 3.084, 13.821], [6.02, 7.914, 18.549], [7.378, 0.402, 16.745], [4.24, 3.284, 17.007], [4.253, 4.086, 20.753], [4.253, 7.864, 22.14], [8.362, 2.631, 16.514], [0.74, 3.869, 12.25], [7.754, 2.616, 22.141], [4.588, 0.347, 13.433], [4.21, 1.585, 18.495], [4.253, 9.336, 20.753], [2.582, 5.453, 18.951], [0.692, 3.333, 14.153], [4.18, 6.876, 18.452], [9.505, 10.451, 21.04], [0.757, 9.338, 20.754], [2.504, 5.201, 21.04], [7.753, 4.088, 20.751], [2.438, 2.688, 18.616], [6.192, 2.774, 18.342], [9.517, 2.827, 18.703], [4.183, 0.291, 16.946], [8.813, 10.091, 14.277], [9.504, 1.319, 22.513], [0.752, 6.612, 20.556], [2.572, 0.219, 18.956], [5.835, 1.694, 14.434], [4.028, 1.209, 11.729], [4.369, 3.159, 14.78], [10.386, 1.502, 13.861], [7.448, 8.161, 16.413], [5.965, 9.498, 17.128], [7.815, 1.465, 14.957], [8.437, 6.671, 10.076], [6.403, 0.488, 11.594], [0.688, 2.959, 16.735], [2.277, 4.202, 17.213], [9.426, 5.505, 18.893]]}, "structure_after_r2SCAN": {"cell_angstrom": [10.5, 10.5, 28.0], "elements": "O O O O Si O O Si O O O Si O O Si O O Si O O O O O O O O O O Si O Si O Si O O Si O Si O O O O Si O Si O O Si O O Si Si Si O O Si O O O O O Si Si O Si Si O Si Si Si O O O O O O O O O O Hf Hf Hf Hf Hf O Hf O O Hf Hf O O O O O O O O Hf O O O Hf Hf O Hf O O Hf Hf O Hf O O Hf O O O O O O Hf O O Hf Hf Hf O O Hf Hf Hf O Hf O O O O O O O O O O O Zr O O Zr Zr O O O Zr O", "tags": "010000101011000010001100101101100111011101101010101010001111111000110110212121212221211122121222221122121221111222212111122112112111222211111221111111111111", "positions_angstrom": [[1.927, 1.31, 7.824], [5.691, 9.437, 14.519], [3.949, 4.829, 6.053], [0.362, 1.265, 5.703], [1.901, 1.433, 6.191], [4.692, 8.739, 5.569], [5.886, 6.434, 13.851], [2.369, 4.428, 6.183], [3.989, 8.016, 16.245], [0.579, 6.617, 7.627], [0.507, 9.619, 12.412], [7.982, 5.431, 11.015], [9.398, 4.539, 7.404], [5.057, 4.369, 8.254], [8.849, 8.543, 6.249], [2.846, 0.21, 5.677], [0.411, 5.359, 16.736], [0.757, 1.27, 8.941], [10.086, 7.746, 5.528], [2.122, 8.178, 6.048], [3.263, 6.539, 13.921], [5.373, 5.121, 18.118], [7.41, 8.107, 5.616], [7.438, 3.297, 8.629], [5.447, 2.667, 10.232], [5.612, 6.641, 6.863], [4.744, 8.214, 9.963], [4.141, 6.435, 11.595], [5.364, 5.053, 6.823], [8.914, 4.098, 10.865], [4.513, 5.926, 13.076], [6.166, 9.104, 7.687], [8.04, 3.655, 7.152], [2.183, 3.808, 14.818], [0.388, 5.104, 9.749], [8.778, 8.115, 9.426], [9.86, 1.13, 8.136], [9.721, -0.084, 13.021], [4.564, 4.314, 13.111], [0.513, 2.546, 9.901], [2.357, 2.89, 5.63], [7.722, 9.316, 9.795], [5.419, 3.837, 17.099], [6.804, 4.389, 6.342], [0.01, 3.844, 10.721], [1.598, 4.3, 7.639], [2.178, 8.24, 10.791], [5.981, 8.136, 6.379], [7.198, 8.58, 12.165], [1.528, 5.65, 5.428], [5.137, 1.162, 10.608], [9.491, 1.085, 6.549], [6.11, 3.849, 9.394], [8.904, 10.156, 6.097], [3.611, 9.394, 7.875], [0.962, 7.053, 6.11], [8.008, 5.78, 12.609], [1.12, 0.048, 9.945], [10.164, 8.423, 10.179], [8.801, 0.235, 11.714], [6.512, 4.979, 10.48], [7.492, 9.877, 11.282], [3.723, 7.96, 11.212], [8.875, 8.168, 7.823], [4.966, 9.235, 8.766], [0.256, 5.11, 8.142], [3.999, 8.888, 12.485], [0.89, 9.222, 10.832], [3.306, 9.262, 6.275], [2.941, 7.025, 15.382], [5.143, 0.25, 9.311], [8.444, 2.309, 6.329], [2.178, 6.386, 22.14], [0.638, 0.056, 16.51], [2.174, 1.137, 22.142], [1.596, 7.888, 15.517], [5.676, 8.826, 22.198], [7.785, 5.39, 16.322], [3.923, 1.176, 20.188], [3.212, 5.747, 16.378], [9.177, 5.015, 20.668], [3.926, 2.429, 21.772], [0.427, 7.678, 21.77], [7.051, 8.159, 14.068], [7.425, 7.679, 21.77], [5.784, 4.045, 15.536], [0.367, 6.739, 18.163], [9.175, 0.105, 18.559], [7.425, 1.179, 20.187], [0.426, 2.428, 21.771], [0.351, 1.309, 18.028], [2.177, 8.826, 22.202], [2.965, 1.319, 14.105], [0.428, 3.9, 20.382], [0.422, 1.177, 20.186], [2.176, 3.578, 22.2], [9.175, 6.383, 22.14], [7.423, 6.428, 20.185], [9.479, 4.291, 14.684], [7.485, 4.683, 14.244], [5.674, 6.385, 22.14], [9.176, 3.574, 22.193], [2.11, 7.875, 18.16], [2.178, 10.265, 20.673], [7.597, 6.79, 17.812], [5.676, 1.136, 22.142], [5.676, 5.015, 20.669], [5.639, 0.05, 18.528], [9.274, 7.808, 17.895], [9.263, 4.052, 16.863], [2.168, 9.446, 16.767], [7.426, 9.152, 20.382], [5.676, 10.265, 20.672], [9.177, 8.823, 22.193], [5.677, 3.577, 22.197], [7.628, 1.315, 18.032], [3.924, 6.426, 20.183], [7.52, 2.925, 13.506], [5.693, 7.745, 18.209], [7.113, 0.204, 16.407], [3.944, 3.094, 16.74], [3.926, 3.899, 20.383], [3.926, 7.677, 21.77], [8.028, 2.464, 16.175], [0.63, 3.756, 12.216], [7.426, 2.429, 21.771], [4.327, 0.169, 13.275], [3.9, 1.377, 18.127], [3.926, 9.15, 20.383], [2.26, 5.288, 18.61], [0.435, 3.115, 14.06], [3.876, 6.729, 18.108], [9.178, 10.264, 20.67], [0.43, 9.151, 20.384], [2.176, 5.014, 20.67], [7.426, 3.901, 20.381], [2.114, 2.483, 18.279], [5.909, 2.595, 18.028], [9.223, 2.631, 18.353], [3.884, 0.098, 16.566], [8.614, 9.776, 14.087], [9.176, 1.132, 22.143], [0.425, 6.426, 20.186], [2.253, 0.017, 18.571], [5.546, 1.516, 14.267], [3.877, 1.106, 11.584], [4.078, 2.992, 14.498], [9.996, 1.336, 13.78], [7.164, 7.946, 16.124], [5.686, 9.312, 16.754], [7.568, 1.273, 14.62], [8.357, 6.66, 10.005], [6.266, 0.425, 11.592], [0.386, 2.773, 16.379], [1.985, 4.031, 16.924], [9.114, 5.328, 18.553]]}, "run_times": ["melt and quench of 2 cells with the learned potential PET-MAD, 64 runs (156 atoms): 1,876 to 5,556 s each on 4 vCPUs (AMD EPYC, Intel Xeon).", "r²SCAN relaxation, 128 runs (156 atoms): 100 to 693 s each on 16 vCPUs (AMD EPYC, Intel Xeon).", "HSE06 single point, 4 runs (156 atoms): 367 to 879 s each on 16 vCPUs (AMD EPYC, Intel Xeon)."]}